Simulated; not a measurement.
{"formula": "Mn(SCN)2·4H2O", "space_group": "P2_1/c", "property": "refractive index and optical absorption", "method": {"name": "r²SCAN+rVV10 by independent particles, moved to HSE06's gap, without excitons, local fields, phonons or spin–orbit coupling", "program": "dft", "known_error": "We have no test on magnets, and in our tests on 54 other crystals with direct gaps over 1.2 eV, it missed the refractive index measured below the gap by 3% on average."}, "notes": ["In a magnet one shift for all transitions is crude, and those within an ion's own shell, which colour many such crystals, are missing.", "The onsets share the error of HSE06's gap. We have no test on such salts of divalent manganese, and in our tests on ten ionic halides without moments, to which it gave 4 to 6 eV, HSE06 was 1.1 to 2.6 eV narrower than the measured band gap.", "Coordinates of k are in the reciprocal axes of the conventional cell.", "The remaining notes are on the crystal's structure and ground state.", "Without a U, the gap in r²SCAN+rVV10 of a compound with moments on an open d shell can be several times too narrow.", "r²SCAN+rVV10 can choose the wrong magnetic order, or give one to a crystal that really has none."], "caution": "The crystal's structure or ground state is in some doubt; see the notes after the results.", "structure": {"cell": {"a": 7.603, "b": 9.267, "c": 6.978, "beta": 110.91}, "sites": [["N", "4e", 0.1919, 0.1691, 0.1124], ["H", "4e", 0.1283, 0.693, 0.8346], ["H", "4e", 0.2031, 0.5383, 0.907], ["H", "4e", 0.2536, 0.564, 0.3152], ["H", "4e", 0.3338, 0.6306, 0.5311], ["Mn", "2a", 0, 0, 0], ["C", "4e", 0.2879, 0.2284, 0.6435], ["O", "4e", 0.0982, 0.5906, 0.809], ["O", "4e", 0.2176, 0.6251, 0.4099], ["S", "4e", 0.4226, 0.0863, 0.6807]], "relaxed_in": "r²SCAN+rVV10", "starting_structure": "a measured one from the Crystallography Open Database"}, "values": {"refractive_index_at_long_wavelengths": 1.66, "electronic_permittivity": 2.76, "refractive_index_at_589_nm": 1.69, "refractive_index_at_589_nm_by_polarisation": {"at 5° from c": 1.53, "nearly perpendicular to the bc plane": 1.7, "along b": 1.82}, "birefringence_at_long_wavelengths": 0.268, "birefringence_at_589_nm": 0.29, "abbe_number": 38, "onset_of_direct_absorption_at_1_per_μm_eV": 5.1, "onset_above_band_gap_eV": 0.1, "onset_of_direct_absorption_at_10_per_μm_eV": 6.36, "direct_absorption_at_589_nm_per_μm": 0, "efficiency_of_an_ideal_solar_cell_0.5_μm_thick_by_direct_absorption_percent": 0.0}, "ground_state": {"method": "r²SCAN+rVV10", "program": "dft", "energy_above_hull_meV_per_atom": 144, "magnetic_order": "antiferromagnetic", "kind_of_order_is_decided_in_this_method": false}, "notes_on_the_results": {"notes": ["Every transition is moved up by 2.00 eV, which makes the least direct gap 5.09 eV, as in HSE06. The band gap in HSE06 is 4.99 eV, and without phonons nothing is absorbed between the two.", "The transition across r²SCAN+rVV10's least direct gap, at a point near k = (0.07, 0.25, 0.33), is forbidden or nearly so: its Kane energy 2|p|²/m is under 0.01 eV. The first transition at that point whose mean Kane energy is 1 eV or more lies 2.02 eV higher.", "The polarisations' onsets lie close together: their spread, from where one reaches 1 per μm to where all do, is 0.01 eV.", "Up to 12 eV, the mean ε₂, smoothed by 0.1 eV, has peaks of 3.9 at 7.1 eV and 3.8 at 7.7 eV.", "The remaining notes are on the crystal's structure and ground state.", "Its volume ends 7% smaller and its cell's c ends 6% shorter than in the measured structure from which it began. The calculation leaves out thermal and zero-point expansion.", "The magnetic order is undecided, since the lowest states are too close to rank with confidence.", "The gap depends on the order: in r²SCAN+rVV10 and on the same k-points, another state, with a net moment of 5.0 μB per formula unit, has a gap that is 0.08 eV narrower."]}, "run_times": {"this_property": ["HSE06 single point with band energies (38 atoms, 12 k-points, bands at 8 k-points, spin-polarised): 27 s on 16 vCPUs (AMD EPYC).", "r²SCAN+rVV10 single point with independent-particle optics (38 atoms, 90 k-points, 191 bands, k·p interpolation between the k-points, spin-polarised): 3.0 min on 16 vCPUs (Intel Xeon).", "r²SCAN+rVV10 single point with independent-particle optics (38 atoms, 90 k-points, 1 k-point for the optics, 67 empty bands, spin-polarised): 54 s on 16 vCPUs (AMD EPYC).", "Together these used 69 vCPU-minutes."]}}